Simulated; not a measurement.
{"formula": "CsCeCdSe3", "space_group": "Cmcm", "property": "relaxed structure and ground state", "method": {"name": "PBEsol", "program": "dft", "in_general": "The crystal is relaxed with density functional theory in a plane-wave PAW code, using PBEsol, a GGA functional, with spin. DFT starts from a learned potential's guess (PET-MAD or PET-OMat) where that lies near the starting structure, and from the starting structure too where the guess goes far. A few collinear magnetic orders are tried wherever a moment survives, and the relaxation keeps the starting symmetry unless such an order lowers it. All this is at 0 K, for perfectly ordered crystals, without zero-point energy, spin–orbit coupling, a Hubbard U or long-range dispersion forces.", "caveats": ["The ground state's runs didn't search the filling of the open d or f shell, so a state of lower energy, perhaps with a gap, may have been missed."]}, "notes": ["Ce's 4f electrons are in the valence. Functionals often place such levels poorly, and we haven't tested PBEsol on them."], "caution": "Some of these results are doubtful; see the notes after them.", "values": {"volume_Å3_per_atom": 32.24, "density_g_per_cm3": 5.34, "formation_energy_eV_per_atom": -1.288, "band_gap_eV": 0.0, "magnetic_order": "ferromagnetic", "net_spin_moment_μB_per_formula_unit": 1.0, "largest_atomic_spin_moment_μB": 0.97}, "structure": {"cell": {"a": 4.356, "b": 15.777, "c": 11.256}, "sites": [["Cs", "4c", 0, 0.2551, 0.25], ["Ce", "4a", 0, 0, 0], ["Cd", "4c", 0, 0.5363, 0.25], ["Se", "4c", 0, 0.9365, 0.25], ["Se", "8f", 0, 0.3782, 0.5529]], "relaxed_in": "PBEsol", "starting_structure": "a measured one from the Crystallography Open Database", "before_relaxation": {"space_group": "Cmcm", "cell": {"a": 4.388, "b": 15.758, "c": 11.424}, "sites": [["Cs", "4c", 0, 0.2578, 0.25], ["Ce", "4a", 0, 0, 0], ["Cd", "4c", 0, 0.5401, 0.25], ["Se", "4c", 0, 0.9396, 0.25], ["Se", "8f", 0, 0.3764, 0.5535]]}}, "measured": ["Measured at 153 K: a = 4.388 Å, b = 15.758 Å and c = 11.424 Å (Mitchell et al., Inorganic Chemistry, 2003; COD 4313789). The relaxed volume is 2.1% smaller. In the measured cell, the relaxed fractional coordinates put every atom within 0.06 Å of its measured place."], "notes_on_the_results": {"notes": ["Relaxed CsCeCdSe₃: space group Cmcm, 12 atoms in the primitive cell, 32.24 Å³ per atom, 5.34 g/cm³", "Neighbours: Cs has 8 Se (2 at 3.60, 4 at 3.75 and 2 at 3.92 Å). Ce has 6 Se (4 at 2.96 and 2 at 2.99 Å) [CeSe₆ octahedron, angles 85 to 95°]. Cd has 4 Se (2 at 2.60 and 2 at 2.69 Å) [CdSe₄ tetrahedron, angles 108 to 117°]. Se1 has 2 Cd at 2.69 Å (108° apart), 2 Ce at 2.99 Å and 2 Cs at 3.60 Å. Se2 has 1 Cd at 2.60 Å, 2 Ce at 2.96 Å and 3 Cs (2 at 3.75 and 1 at 3.92 Å). The shortest Ce–Cd distance is 3.60 Å.", "Formation energy: −1.288 eV per atom, from bcc Cs (space group Im-3m), fcc Ce (space group Fm-3m), hcp Cd (space group P6_3/mmc) and trigonal Se (space group P3_121).", "Magnetism: undecided, since the lowest states are too close to rank with confidence. One has opposed spins and no net moment, and the results here are for another, which is ferromagnetic, with a net moment of 1.00 μB per formula unit (μ₀M = 0.060 T). The pairs that Se bridges at over 140° are Ce–Se–Ce at 5.63 Å (141°). The moments within atomic spheres, whose radii are about 0.4 of each atom's shortest bond and so grow with it, are Ce 0.97 μB.", "This is the lowest state found from ten collinear starts. On the structure relaxed from parallel spins, rougher runs with fewer k-points give the states these energies in meV per Ce, by the share of Ce–Ce pairs that are opposed: parallel, 0; none at 4.36 Å, none at 5.63 Å and all at 8.18 Å, +0.1; none at 4.36 Å, half at 5.63 Å and none at 8.18 Å, +0.5; none at 4.36 Å, half at 5.63 Å and all at 8.18 Å, +0.5; none at 4.36 Å, all at 5.63 Å and none at 8.18 Å, +0.8. With the full k-points, and relaxed only where that promised a gain, the best other state lies 0.1 meV per Ce higher. The list leaves out further states, from +0.8 up.", "Band gap (PBEsol): none, or under 0.05 eV, as the valence and conduction bands touch or nearly do. The density of states at the Fermi level, averaged over about 0.1 eV, is 0.84 per eV per atom. Its spin polarisation is 100%, in favour of the majority spin. It is a half-metal: the minority spin has a gap of 2.14 eV, with the Fermi level 2.05 eV above the gap's lower edge."]}, "run_times": {"this_calculation": ["PBEsol single point, 3 runs (12 atoms): from 18 s (96 k-points, light settings) to 4.6 min (24 k-points, spin-polarised) on 4 vCPUs (Intel Xeon), summing to 6.8 min.", "PBEsol single point, 13 runs (spin-polarised): from 32 s (24 atoms, 48 k-points, light settings) to 5.9 min (24 atoms, 160 k-points) on 16 vCPUs, summing to 26 min.", "PBEsol relaxation, with its SCF unconverged (12 atoms, 120 k-points, spin-polarised): 2.0 min on 16 vCPUs (AMD EPYC).", "PBEsol relaxation (12 atoms, 120 k-points, spin-polarised, 7 steps): 5.3 min on 16 vCPUs (AMD EPYC).", "PBEsol single point, with its SCF unconverged, 2 runs (24 atoms, 48 k-points, spin-polarised, light settings): 84 s to 2.4 min each on 16 vCPUs (AMD EPYC).", "PBEsol single point with band energies, 2 runs (12 atoms, 320 k-points, spin-polarised): 64 s (bands at 4 k-points) and 86 s (bands at 141 k-points) on 16 vCPUs (AMD EPYC).", "Together these used 11 vCPU-hours."]}}